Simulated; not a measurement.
{"material": "Hf0.25Zr0.75O2 with Ca on 6.25% of the cation sites and compensating vacancies on 3.12% of the O sites, stress-free", "wanted": "its permittivity, stiffness and piezoelectric constants", "series": ["Fluorite oxides with 2 Ca on cation sites and 2 anion vacancies, in a cell of 32 formula units, stress-free: the host changes", "Hf0.25Zr0.75O2 with 2 X on cation sites and 2 anion vacancies, in a cell of 32 formula units, stress-free: the element X changes", "Hf0.25Zr0.75O2 with n Ca on cation sites and n anion vacancies, in a cell of 32 formula units, stress-free: the number n changes"], "method": "Plane-wave PAW DFT in our DFT code, at 0 K, in a neutral periodic cell of 32 formula units, Zr23Hf7Ca2O62, with a smooth cutoff centred at 570 eV (510 in HSE06). Structures were searched with the learned potential PET-MAD, and relaxed on the forces of r²SCAN+rVV10. The cations are in one fixed quasi-random arrangement. Vacancies and guest anions are on the lowest sites that a search of each stress-free phase found. The search for the tetragonal phase leans against forms in which Hf and Zr lose their eighth bond, so such a form can lie lower. The cell's edges are relaxed and its angles held, but for the monoclinic one. Values in r²SCAN, PBEsol, LDA and HSE06 are each relaxed again in that functional, on its own lattice. Gaps are between the last filled and the first empty level on four k-points that include Γ, after a search for lower electronic states. Optical permittivities and Born charges are by perturbation theory, on k-points that our DFT code refines. The ions' harmonic response, the stiffness and the Berry phases are by finite differences on the k-point (¼, ¼, ¼), and in HSE06 on those four points.", "definitions": "Permittivities are relative and at fixed strain, stiffnesses are at fixed field, and piezoelectric constants are the proper ones. All are those of one domain, with no part from moving walls, hopping defects or a change of phase. Axes 1, 2 and 3 are x, y and z, which lie along or near each cell's a, b and c. In the polar phase a is the long axis, and c points along the polarisation as counted from the fluorite structure. The tetragonal phase has a cell like the fluorite's, and its fourfold axis is that of its largest shift, which is usually a. d33f is along c, with the plane across it clamped. A mean is a third of the trace. The effective polar frequency is that at which one vibration with all the Born charges' strength would give the ions' part of the permittivity. The shifts are means along axis 3, for a field or a strain along it, and linearity is tested only there. Coordinations are Hoppe's effective ones.", "known_errors": ["Mean errors of r²SCAN+rVV10 against measurements at room temperature, with marks that were set beforehand: monoclinic and polar fluorites' static permittivity, 17% on 4 values (mark 25%); bulk yttria-stabilised zirconia's static permittivity, 21% on 4 values (mark 20%) and 44% on 1 change with doping, which misses; doped tetragonal and cubic films' static permittivity, 41% on 6 values (mark 25%), which misses; yttria-stabilised zirconia's optical permittivity, 9% on 1 value (mark 10%).", "For HfO2 and its alloys alone, the sizes were off by these amounts: static permittivity −31 to +145% (8 values).", "For ZrO2 and its alloys alone, the sizes were off by these amounts: static permittivity −11 to +27% (6 values); optical permittivity +9% (1 value).", "Laboratories differ by up to about half on these permittivities. Stiffnesses, piezoelectric constants, strained films and uncompensated vacancies weren't checked against measurements.", "Against denser k-meshes, in one or two doped cells, the semilocal permittivities, stiffnesses and e33 moved by 0.2% at most, and the shears' e by under 2%, but the one k-point splits tetragonal HfO2's two equal principal values by up to 6%.", "In 16 polar cells VASP, along our DFT code's patterns of shifts, differed on average by 2.9% in the ions' part of ε33, 3.7% in e33 and 0.6% in C33.", "In 3 doped hafnias, the standard deviation between two or three quasi-random arrangements was 0 to 2% in the monoclinic phase's mean static permittivity, 1 to 5% in the polar one's, 18 to 39% in the tetragonal one's and 7 to 43% in e33.", "In 5 doped zirconias, the standard deviation between two or three quasi-random arrangements was 0 to 1% in the monoclinic phase's mean static permittivity, 1 to 10% in the polar one's, 2 to 7% in the tetragonal one's and 3 to 32% in e33."], "doubts": ["Some of these results are doubtful; see the notes after them."], "phases": {"polar orthorhombic (Pca2₁)": {"mean_static_permittivity": {"r²SCAN+rVV10": 24.0, "r²SCAN": 24.7, "PBEsol": 25.3, "LDA": 24.0, "HSE06": 23.8}, "static_permittivity_11_22_33": {"r²SCAN+rVV10": [20.7, 24.4, 26.9], "r²SCAN": [21.3, 25.3, 27.5], "PBEsol": [21.9, 26.2, 27.7], "LDA": [20.6, 24.6, 26.8], "HSE06": [20.6, 24.3, 26.4]}, "mean_optical_permittivity": {"r²SCAN+rVV10": 4.84, "r²SCAN": 4.81, "PBEsol": 5.27, "LDA": 5.26, "HSE06": 4.49}, "e33_C_per_m2": {"r²SCAN+rVV10": -1.26, "r²SCAN": -1.06, "PBEsol": -1.15, "LDA": -1.37, "HSE06": -0.96}, "e31_C_per_m2": {"r²SCAN+rVV10": -0.93, "r²SCAN": -1.19, "PBEsol": -0.88, "LDA": -0.41, "HSE06": -1.26}, "e32_C_per_m2": {"r²SCAN+rVV10": -1.69, "r²SCAN": -1.65, "PBEsol": -1.57, "LDA": -1.57, "HSE06": -1.56}, "e15_C_per_m2": {"r²SCAN+rVV10": -0.15, "r²SCAN": -0.21, "PBEsol": -0.15, "LDA": -0.04, "HSE06": -0.24}, "e24_C_per_m2": {"r²SCAN+rVV10": 0.61, "r²SCAN": 0.6, "PBEsol": 0.65, "LDA": 0.69, "HSE06": 0.52}, "d33_pm_per_V": {"r²SCAN+rVV10": -2.0, "r²SCAN": -1.2, "PBEsol": -1.8, "LDA": -2.9, "HSE06": -0.9}, "d31_pm_per_V": {"r²SCAN+rVV10": -0.4, "r²SCAN": -1.8, "PBEsol": -0.5, "LDA": 1.7, "HSE06": -2.4}, "d32_pm_per_V": {"r²SCAN+rVV10": -3.8, "r²SCAN": -3.5, "PBEsol": -3.6, "LDA": -3.9, "HSE06": -3.0}, "d15_pm_per_V": {"r²SCAN+rVV10": -2.0, "r²SCAN": -3.1, "PBEsol": -2.2, "LDA": -0.5, "HSE06": -3.5}, "d24_pm_per_V": {"r²SCAN+rVV10": 7.5, "r²SCAN": 7.5, "PBEsol": 8.5, "LDA": 8.6, "HSE06": 6.3}, "d33f_pm_per_V": {"r²SCAN+rVV10": -3.45, "r²SCAN": -2.87, "PBEsol": -3.24, "LDA": -3.69, "HSE06": -2.53}, "C11_C22_C33_GPa": {"r²SCAN+rVV10": [351, 362, 367], "r²SCAN": [333, 362, 369], "PBEsol": [338, 350, 355], "LDA": [367, 370, 371], "HSE06": [329, 374, 380]}, "C23_C13_C12_GPa": {"r²SCAN+rVV10": [124, 115, 144], "r²SCAN": [124, 107, 134], "PBEsol": [123, 114, 140], "LDA": [132, 132, 160], "HSE06": [127, 103, 131]}, "C44_C55_C66_GPa": {"r²SCAN+rVV10": [81, 74, 105], "r²SCAN": [80, 70, 101], "PBEsol": [76, 70, 100], "LDA": [80, 77, 107], "HSE06": [82, 68, 101]}, "Hill_bulk_and_shear_moduli_GPa": {"r²SCAN+rVV10": [205, 97], "r²SCAN": [199, 95], "PBEsol": [200, 92], "LDA": [217, 97], "HSE06": [200, 96]}, "gap_eV": {"r²SCAN+rVV10": 3.91, "r²SCAN": 3.98, "PBEsol": 3.52, "LDA": 3.49, "HSE06": 5.11}, "lattice_constants_A": {"r²SCAN+rVV10": [5.267, 5.055, 5.114], "r²SCAN": [5.283, 5.067, 5.129], "PBEsol": [5.257, 5.047, 5.105], "LDA": [5.209, 5.011, 5.064], "HSE06": [5.27, 5.057, 5.118]}, "what_explains_them_in_r²SCAN+rVV10": {"volume_per_cation_site_A3": 34.05, "density_g_per_cm3": 6.736, "by_element": {"Ca": {"coordination": 5.9, "bond_A": 2.31, "bader_charge_e": 1.58, "mean_born_charge_e": 2.54, "shift_against_O_pm_per_MV_per_cm": 1.05, "shift_against_O_pm_per_percent_of_strain": -1.74}, "Zr": {"coordination": 6.5, "bond_A": 2.139, "bader_charge_e": 2.68, "mean_born_charge_e": 5.29, "shift_against_O_pm_per_MV_per_cm": 0.98, "shift_against_O_pm_per_percent_of_strain": -0.98}, "Hf": {"coordination": 6.6, "bond_A": 2.125, "bader_charge_e": 2.72, "mean_born_charge_e": 5.2, "shift_against_O_pm_per_MV_per_cm": 0.9, "shift_against_O_pm_per_percent_of_strain": -0.95}, "O": {"coordination": 3.3, "bond_A": 2.14, "bader_charge_e": -1.35, "mean_born_charge_e": -2.63}}, "largest_shear_stress_that_the_held_shape_leaves_GPa": 0.4, "anions'_mean_polar_shift_A": 0.265, "vacancies'_and_guest_anions'_sites": [{"what": "anion vacancy", "bonded_sites": ["Ca", "Hf", "Zr"], "nearest_dopant_A": 2.0, "nearest_vacancy_A": 7.0}, {"what": "anion vacancy", "bonded_sites": ["Ca", "Zr", "Zr"], "nearest_dopant_A": 2.0, "nearest_vacancy_A": 7.0}], "effective_polar_frequency_per_cm": 299, "ions'_part_of_the_permittivity_33": {"linear": 22.1, "between fields of ±1 MV/cm": 22.2}, "with_the_ions_clamped": {"e33_C_per_m2": 0.55, "C33_GPa": 412}, "ions'_part_of_e33_C_per_m2": {"linear": -1.82, "between strains of ±0.5%": -1.82}}}, "tetragonal (P4₂/nmc)": {"mean_static_permittivity": {"r²SCAN+rVV10": 34.0, "r²SCAN": 34.0, "PBEsol": 35.7, "LDA": 34.8, "HSE06": 35.3}, "static_permittivity's_principal_values": {"r²SCAN+rVV10": [26.4, 30.1, 45.5], "r²SCAN": [27.1, 30.9, 44.0], "PBEsol": [27.8, 32.1, 47.2], "LDA": [26.2, 30.0, 48.1], "HSE06": [26.2, 30.2, 49.4]}, "mean_optical_permittivity": {"r²SCAN+rVV10": 4.87, "r²SCAN": 4.85, "PBEsol": 5.31, "LDA": 5.31, "HSE06": 4.52}, "Hill_bulk_and_shear_moduli_GPa": {"r²SCAN+rVV10": [199, 78]}, "gap_eV": {"r²SCAN+rVV10": 4.43, "r²SCAN": 4.42, "PBEsol": 3.93, "LDA": 3.95, "HSE06": 5.61}, "lattice_constants_A": {"r²SCAN+rVV10": [5.159, 5.114, 5.111], "r²SCAN": [5.177, 5.125, 5.122], "PBEsol": [5.146, 5.104, 5.1], "LDA": [5.097, 5.062, 5.058], "HSE06": [5.164, 5.113, 5.109]}, "share_of_Hf_and_Zr_with_eight_bonds_of_those_that_vacancies_allow": {"r²SCAN+rVV10": 0.49, "r²SCAN": 0.44, "PBEsol": 0.49, "LDA": 0.53, "HSE06": 0.49}, "what_explains_them_in_r²SCAN+rVV10": {"volume_per_cation_site_A3": 33.71, "density_g_per_cm3": 6.804, "by_element": {"Ca": {"coordination": 6.7, "bond_A": 2.358, "bader_charge_e": 1.6, "mean_born_charge_e": 2.54, "shift_against_O_pm_per_MV_per_cm": 1.34}, "Zr": {"coordination": 6.7, "bond_A": 2.152, "bader_charge_e": 2.69, "mean_born_charge_e": 5.36, "shift_against_O_pm_per_MV_per_cm": 1.42}, "Hf": {"coordination": 6.6, "bond_A": 2.127, "bader_charge_e": 2.72, "mean_born_charge_e": 5.19, "shift_against_O_pm_per_MV_per_cm": 1.66}, "O": {"coordination": 3.5, "bond_A": 2.153, "bader_charge_e": -1.36, "mean_born_charge_e": -2.66}}, "largest_shear_stress_that_the_held_shape_leaves_GPa": 0.5, "anions'_mean_tetragonal_shift_along_a_b_c_A": [0.21, 0.04, 0.07], "vacancies'_and_guest_anions'_sites": [{"what": "anion vacancy", "bonded_sites": ["Ca", "Zr", "Zr", "Zr"], "nearest_dopant_A": 2.1, "nearest_vacancy_A": 3.3}, {"what": "anion vacancy", "bonded_sites": ["Ca", "Hf", "Hf", "Zr"], "nearest_dopant_A": 2.1, "nearest_vacancy_A": 3.3}], "effective_polar_frequency_per_cm": 243, "ions'_part_of_the_permittivity_33": {"linear": 34.0, "between fields of ±1 MV/cm": 37.0}}}, "monoclinic (P2₁/c)": {"mean_static_permittivity": {"r²SCAN+rVV10": 18.7, "r²SCAN": 19.1, "PBEsol": 19.6, "LDA": 18.4, "HSE06": 18.5}, "static_permittivity's_principal_values": {"r²SCAN+rVV10": [15.6, 19.7, 20.8], "r²SCAN": [16.1, 20.2, 21.2], "PBEsol": [16.4, 20.7, 21.8], "LDA": [15.3, 19.3, 20.6], "HSE06": [15.8, 19.4, 20.3]}, "mean_optical_permittivity": {"r²SCAN+rVV10": 4.68, "r²SCAN": 4.65, "PBEsol": 5.07, "LDA": 5.07, "HSE06": 4.33}, "Hill_bulk_and_shear_moduli_GPa": {"r²SCAN+rVV10": [174, 88]}, "gap_eV": {"r²SCAN+rVV10": 4.09, "r²SCAN": 4.14, "PBEsol": 3.65, "LDA": 3.61, "HSE06": 5.29}, "lattice_constants_A": {"r²SCAN+rVV10": [5.299, 5.134, 5.233], "r²SCAN": [5.33, 5.157, 5.233], "PBEsol": [5.302, 5.135, 5.218], "LDA": [5.25, 5.091, 5.183], "HSE06": [5.325, 5.157, 5.214]}, "what_explains_them_in_r²SCAN+rVV10": {"angles_deg": [90.0, 90.0, 99.1], "volume_per_cation_site_A3": 35.14, "density_g_per_cm3": 6.526, "by_element": {"Ca": {"coordination": 5.8, "bond_A": 2.279, "bader_charge_e": 1.58, "mean_born_charge_e": 2.55, "shift_against_O_pm_per_MV_per_cm": 0.52}, "Zr": {"coordination": 6.5, "bond_A": 2.134, "bader_charge_e": 2.67, "mean_born_charge_e": 5.2, "shift_against_O_pm_per_MV_per_cm": 0.58}, "Hf": {"coordination": 6.7, "bond_A": 2.129, "bader_charge_e": 2.72, "mean_born_charge_e": 5.19, "shift_against_O_pm_per_MV_per_cm": 0.52}, "O": {"coordination": 3.4, "bond_A": 2.139, "bader_charge_e": -1.35, "mean_born_charge_e": -2.6}}, "largest_shear_stress_that_the_held_shape_leaves_GPa": 0.3, "vacancies'_and_guest_anions'_sites": [{"what": "anion vacancy", "bonded_sites": ["Ca", "Zr", "Zr"], "nearest_dopant_A": 2.1, "nearest_vacancy_A": 7.5}, {"what": "anion vacancy", "bonded_sites": ["Ca", "Zr", "Zr"], "nearest_dopant_A": 2.1, "nearest_vacancy_A": 7.5}], "effective_polar_frequency_per_cm": 343, "ions'_part_of_the_permittivity_33": {"linear": 14.9, "between fields of ±1 MV/cm": 14.9}}}}, "changes": {"from": "Hf0.25Zr0.75O2, stress-free", "the polar phase's mean static permittivity": {"r²SCAN+rVV10": 0.1, "r²SCAN": 0.0, "PBEsol": 0.0, "LDA": 0.4, "HSE06": 0.1, "methods_agree_on_the_sign": "too close to tell"}, "the polar phase's e33, in C/m²": {"r²SCAN+rVV10": 0.33, "r²SCAN": 0.37, "PBEsol": 0.35, "LDA": 0.32, "HSE06": 0.42, "methods_agree_on_the_sign": "yes"}, "the polar phase's d33 with its plane clamped, in pm/V": {"r²SCAN+rVV10": 0.7, "r²SCAN": 0.82, "PBEsol": 0.81, "LDA": 0.76, "HSE06": 0.9, "methods_agree_on_the_sign": "yes"}, "the tetragonal phase's mean static permittivity": {"r²SCAN+rVV10": -19.5, "r²SCAN": -31.2, "PBEsol": -20.9, "LDA": -8.0, "HSE06": -21.6, "methods_agree_on_the_sign": "yes"}, "the monoclinic phase's mean static permittivity": {"r²SCAN+rVV10": -0.4, "r²SCAN": -0.4, "PBEsol": -0.4, "LDA": -0.6, "HSE06": -0.2, "methods_agree_on_the_sign": "too close to tell"}}, "r²SCAN+rVV10_structure_of_the_polar_phase": {"cell_A": [[10.535, 0.0, 0.0], [0.0, 10.111, 0.0], [0.0, 0.0, 10.229]], "fractional_positions": {"Ca": "0.9878 0.9927 0.9909; 0.7620 0.4897 0.7461", "Zr": "0.9829 0.9899 0.5042; 0.0149 0.7545 0.7524; 0.9849 0.4865 0.9956; 0.9808 0.4933 0.5026; 0.0115 0.2588 0.7475; 0.0091 0.2667 0.2664; 0.7656 0.9864 0.7468; 0.7696 0.9950 0.2531; 0.7428 0.7665 0.0180; 0.7349 0.7597 0.4974; 0.7660 0.4934 0.2500; 0.7354 0.2565 0.0019; 0.4847 0.9885 0.9978; 0.4827 0.9930 0.4980; 0.4871 0.4880 0.5028; 0.5185 0.2576 0.7504; 0.5163 0.2576 0.2510; 0.2565 0.9901 0.7546; 0.2315 0.7579 0.4989; 0.2660 0.4916 0.7465; 0.2673 0.4916 0.2468; 0.2529 0.2624 0.9905; 0.2352 0.2560 0.4978", "Hf": "0.0184 0.7581 0.2493; 0.7319 0.2572 0.5018; 0.4990 0.7642 0.7398; 0.5149 0.7588 0.2494; 0.4914 0.4927 0.0022; 0.2640 0.9883 0.2514; 0.2335 0.7567 0.0007", "O": "0.8561 0.8444 0.8709; 0.8819 0.8491 0.6241; 0.8687 0.8563 0.3761; 0.8792 0.8470 0.1332; 0.9380 0.5903 0.8264; 0.8207 0.5932 0.5524; 0.9353 0.5883 0.3137; 0.8130 0.5851 0.0608; 0.8775 0.3364 0.8827; 0.8835 0.3488 0.6196; 0.8636 0.3556 0.3771; 0.8882 0.3582 0.1303; 0.9294 0.0835 0.7895; 0.8097 0.0824 0.5593; 0.9362 0.0911 0.3213; 0.8219 0.1005 0.0838; 0.6122 0.8611 0.8750; 0.6271 0.8903 0.6258; 0.6130 0.8921 0.3748; 0.6331 0.8999 0.1268; 0.5765 0.6510 0.5871; 0.6820 0.6622 0.3166; 0.5719 0.6584 0.0735; 0.6129 0.3850 0.8809; 0.6259 0.3829 0.6200; 0.6172 0.3947 0.3743; 0.6365 0.3918 0.1266; 0.6749 0.1435 0.8310; 0.5675 0.1523 0.5751; 0.6801 0.1590 0.3246; 0.5614 0.1555 0.0743; 0.3624 0.8563 0.8729; 0.3770 0.8591 0.6222; 0.3653 0.8536 0.3724; 0.3865 0.8553 0.1221; 0.4544 0.5929 0.8247; 0.3255 0.5963 0.5758; 0.4327 0.5911 0.3205; 0.3191 0.5868 0.0689; 0.3708 0.3620 0.8705; 0.3830 0.3538 0.6228; 0.3654 0.3572 0.3722; 0.3900 0.3576 0.1223; 0.4222 0.0948 0.8281; 0.3143 0.0920 0.5759; 0.4284 0.0919 0.3237; 0.3054 0.0885 0.0737; 0.1209 0.8794 0.8711; 0.1312 0.8941 0.6236; 0.1157 0.8926 0.3758; 0.1399 0.8847 0.1302; 0.1909 0.6541 0.8231; 0.0720 0.6554 0.5749; 0.1838 0.6560 0.3233; 0.0731 0.6480 0.0772; 0.1241 0.3933 0.8740; 0.1360 0.3920 0.6249; 0.1161 0.3972 0.3750; 0.1339 0.3567 0.1219; 0.1664 0.1476 0.8443; 0.0680 0.1604 0.5651; 0.1786 0.1566 0.3155"}}, "notes_on_the_results": {"doubts": ["In every method the tetragonal cell has distorted with the cell's own period, and only 44 to 53% of the Hf and Zr that could have eight bonds keep them. That can halve its permittivity."]}, "run_times": ["one phase's search with PET-MAD, and its r²SCAN+rVV10 relaxations in our DFT code, 6 runs (94 atoms): 758 to 4,620 s each on 8 vCPUs (AMD EPYC, Intel Xeon).", "r²SCAN+rVV10 relaxations and responses to fields and strains, for 3 phases, in our DFT code (94 atoms): 4,834 s on 16 vCPUs (Intel Xeon).", "the phases relaxed again in r²SCAN, in our DFT code, with steps from PET-MAD (94 atoms): 354 s on 8 vCPUs (Intel Xeon).", "r²SCAN relaxations and responses to fields and strains, for 3 phases, in our DFT code (94 atoms): 2,646 s on 16 vCPUs (Intel Xeon).", "the phases relaxed again in PBEsol, in our DFT code, with steps from PET-MAD (94 atoms): 162 s on 8 vCPUs (Intel Xeon).", "PBEsol relaxations and responses to fields and strains, for 3 phases, in our DFT code (94 atoms): 3,060 s on 16 vCPUs (Intel Xeon).", "the phases relaxed again in LDA, in our DFT code, with steps from PET-MAD (94 atoms): 167 s on 8 vCPUs (Intel Xeon).", "LDA relaxations and responses to fields and strains, for 3 phases, in our DFT code (94 atoms): 3,845 s on 16 vCPUs (Intel Xeon Platinum 8259CL).", "HSE06 relaxations and responses to fields and strains, for 3 phases, in our DFT code (94 atoms): 401 s on one H100."]}